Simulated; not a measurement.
{"material": "amorphous SiO₂/largely crystalline HfO₂ with an oxide layer of Ca, at 3.6×10¹⁴ cations/cm²", "family": "thinner and thicker dipole layers between amorphous silica and largely crystalline hafnia", "design": {"dopant": "Ca", "codopant": null, "share": 50, "cations": 4}, "added_cations_1e14_per_cm2": {"Ca": 3.63}, "method": "Learned potentials made this structure. NEP89 quenched the two films, and PET-MAD relaxed them, and then, with every mass set to 25 u, melted the middle of the stack at 5000 K, held it at 3200 K for 4.5 ps, cooled it to 1400 K in 9 ps and then to 100 K, and relaxed it. r²SCAN at 500 eV (PAW, Γ point, dipole correction) then relaxed it for up to 12 steps, towards 0.12 eV/Å. Atoms tagged 0 stayed where the potentials put them, and those tagged 2 moved as one body. The undoped stacks' and crystalline oxides' values were calculated beforehand in the DFT code, with the same PAW files. A threshold shift is the vacuum step of a blank, which is the same stack with a layer of HfO₂, less this stack's. The blank's layer has as many cations as this one. What HSE06 adds to the blank is taken from a blank with eight. No cell was tested for whether bonds still join the silica to the hafnia.", "check_against_measurements": "At this dose the method failed its check. With La, Al and Y, mean shifts from the blank were 0.165 V off, where predicting no shift gives 0.166, though the three came out in the measured order. From the stack with no layer, which wasn't the check's zero, they were 0.05 V off. The measured values were interpolated or scaled from other doses, and the other elements and quantities are unchecked at this one. No measured shift was compared for Ca.", "limits": "There is no silicon channel, gate metal or fixed charge, and the layer was put at the interface by hand. The potentials have no explicit long-range electrostatics. PET-MAD's energies favour large dipoles more than r²SCAN's do, so it probably exaggerates differences between layers. The slab's free faces can set its gap. The melt's height is fixed by an assumed volume for each oxide, which the added thickness mostly repeats.", "note": "This is one small glass. Its step scatters from glass to glass by 0.6 to 1.2 V, depending on the layer, so only the mean of many is a prediction. A state's shares are as the DFT code divides it among the atoms, and another division would give other shares.", "zero_of_the_shifts": "The blank only adds HfO₂ to HfO₂, which should shift nothing, yet its vacuum step lies 0.21 ± 0.05 V from that of the stack with no layer, for an unknown cause. So the zero of these shifts is unsure by about that much, and those from the blank were mostly more negative than the measured ones.", "threshold_shift_of_all_cells_V": {"mean": -0.455, "standard_error": 0.08, "cells": 128, "mean_from_the_stack_with_no_layer": -0.241}, "r2SCAN": {"vacuum_step_hafnia_less_silica_eV": -1.605, "slab_gap_eV": 3.472, "highest_filled_state_shares": {"O": 0.94, "Si": 0.03, "Hf": 0.0, "Ca": 0.02}, "lowest_empty_state_shares": {"O": 0.39, "Si": 0.0, "Hf": 0.61, "Ca": 0.0}, "threshold_shift_V": 0.063, "largest_force_left_eV_per_angstrom": 0.076, "dopants": {"Ca": {"effective_coordination_number": 5.26, "oxygen_bond_angstrom": 2.378, "share_of_its_oxygens_on_Si": 0.5, "share_of_its_oxygens_on_Hf": 0.65}}, "Si_O_Si_bridges": 42, "oxygens_on_one_Si": 12, "O_O_bonds": 0}, "structure_from_the_learned_potentials": {"cell_angstrom": [10.5, 10.5, 27.0], "elements": "O Si Si Si O O O Si O O O O O O O Si O O Si Si O O Si O O Si O O Si O Si O Si O Si O O O Si O O O O O Si Si O O O Si O O O O Si O O Si O O O O O Si O Si O Si Si Si O O O O O Hf O Hf O O Hf Hf Hf Hf Hf O O O Hf O O O O Hf O Hf O O O O O O O O O O O O O Hf O Hf Hf O Hf Hf O O O O Hf Hf O O O Hf O O Hf O Hf Hf Hf O O O Hf O O O O Hf O O O Ca Ca O O O Ca Ca", "tags": "11101010011010101100010010001110100001111110111101101010100001010011101011112111111121212122222122121222122212212221111121112221112222112212212111111111", "positions_angstrom": [[1.914, 8.345, 9.168], [5.791, 9.551, 9.947], [0.404, 9.622, 11.757], [6.634, 8.382, 7.281], [2.164, 2.502, 13.165], [3.826, 2.789, 8.596], [6.71, 1.354, 12.951], [9.465, 2.589, 8.049], [0.504, 2.255, 7.585], [6.096, 9.381, 13.592], [0.737, 6.068, 10.072], [0.215, 10.23, 7.543], [6.14, 8.453, 11.088], [9.564, 5.928, 5.862], [6.228, 0.504, 10.495], [0.152, 10.073, 5.907], [7.87, 4.92, 10.911], [6.517, 6.857, 13.095], [8.408, 1.641, 5.612], [4.251, 2.934, 7.057], [5.741, 6.997, 7.283], [3.331, 0.238, 14.332], [5.97, 5.375, 7.204], [7.142, 5.053, 6.14], [5.28, 5.486, 11.125], [5.689, 0.572, 5.874], [8.088, 7.968, 6.738], [10.138, 7.206, 8.172], [8.719, 4.403, 12.219], [2.344, 4.986, 11.876], [6.402, 4.578, 10.289], [8.391, 1.663, 7.247], [10.068, 2.156, 11.003], [6.766, 9.087, 8.723], [2.854, 0.858, 5.92], [1.548, 0.157, 5.248], [4.211, 0.313, 5.204], [1.696, 0.534, 9.686], [0.498, 7.567, 9.498], [6.997, 8.558, 15.861], [6.038, 3.057, 10.819], [9.043, 2.819, 12.042], [0.733, 3.327, 10.685], [4.683, 4.481, 6.757], [6.811, 0.298, 14.186], [2.559, 9.608, 9.976], [8.365, 0.214, 14.678], [9.316, 2.074, 9.569], [3.076, 2.492, 5.995], [5.074, 5.994, 12.682], [10.188, 5.142, 12.284], [6.43, 4.784, 8.64], [8.404, 8.61, 12.73], [9.149, 4.119, 7.653], [6.881, 8.351, 12.495], [2.651, 0.53, 7.53], [4.162, 9.597, 9.749], [9.586, 7.378, 6.639], [9.504, 0.503, 5.214], [8.792, 3.213, 5.213], [6.974, 1.133, 5.024], [10.388, 0.662, 11.546], [6.045, 9.573, 6.368], [3.441, 1.668, 13.544], [5.433, 1.809, 6.911], [8.686, 4.574, 6.159], [4.195, 2.489, 17.308], [5.874, 1.633, 11.593], [0.915, 4.945, 11.218], [1.196, 0.878, 8.164], [4.302, 1.553, 12.068], [10.424, 8.464, 5.741], [7.069, 3.335, 15.922], [4.386, 2.383, 14.69], [1.439, 2.657, 18.315], [10.194, 3.664, 17.733], [10.197, 1.308, 20.161], [2.907, 4.113, 17.86], [5.026, 10.139, 17.72], [8.49, 2.561, 18.379], [5.076, 4.017, 15.705], [6.655, 5.81, 18.145], [0.456, 6.8, 16.56], [6.837, 9.142, 17.807], [6.697, 5.086, 21.55], [9.126, 6.92, 15.272], [4.948, 9.038, 21.914], [3.133, 4.52, 15.929], [4.948, 7.67, 20.444], [1.572, 6.759, 15.073], [3.193, 3.836, 19.964], [6.697, 6.554, 20.155], [10.2, 3.836, 19.967], [10.196, 5.085, 21.553], [3.195, 1.307, 20.158], [8.077, 1.648, 16.621], [4.944, 3.789, 21.914], [1.45, 9.035, 21.916], [1.187, 5.217, 17.844], [10.196, 6.555, 20.159], [4.948, 4.807, 17.833], [1.449, 3.788, 21.926], [1.446, 0.978, 21.976], [8.447, 0.982, 21.975], [8.282, 10.449, 17.669], [8.443, 6.233, 21.973], [6.704, 3.834, 19.966], [4.948, 0.98, 21.968], [5.175, 7.579, 18.33], [4.947, 2.42, 20.443], [6.704, 9.084, 19.961], [9.275, 8.853, 14.654], [1.446, 7.67, 20.441], [1.446, 6.232, 21.974], [8.448, 7.672, 20.442], [8.341, 5.074, 15.477], [3.956, 8.256, 15.873], [0.301, 9.189, 13.312], [6.152, 0.717, 15.598], [8.424, 5.046, 17.601], [10.197, 10.332, 21.547], [4.127, 0.822, 16.279], [1.6, 7.841, 18.174], [5.006, 4.847, 13.803], [3.199, 6.556, 20.159], [6.699, 10.335, 21.546], [10.199, 9.084, 19.96], [9.964, 2.039, 16.429], [5.542, 7.557, 15.01], [7.97, 7.536, 18.334], [1.446, 2.423, 20.45], [8.449, 2.424, 20.448], [3.196, 10.331, 21.546], [8.452, 3.79, 21.925], [2.513, 10.395, 17.115], [0.023, 8.872, 16.179], [3.196, 5.084, 21.55], [6.7, 1.306, 20.156], [6.332, 5.933, 15.984], [4.949, 6.232, 21.976], [8.45, 9.038, 21.917], [3.374, 8.731, 17.782], [3.196, 9.083, 19.959], [10.271, 4.654, 15.835], [4.139, 7.206, 13.226], [2.461, 8.577, 14.016], [0.23, 10.402, 17.819], [10.318, 8.577, 10.616], [7.989, 4.596, 13.596], [2.077, 9.482, 11.551], [3.139, 3.06, 10.643], [1.742, 4.595, 14.161]]}, "structure_after_r2SCAN": {"cell_angstrom": [10.5, 10.5, 27.0], "elements": "O Si Si Si O O O Si O O O O O O O Si O O Si Si O O Si O O Si O O Si O Si O Si O Si O O O Si O O O O O Si Si O O O Si O O O O Si O O Si O O O O O Si O Si O Si Si Si O O O O O Hf O Hf O O Hf Hf Hf Hf Hf O O O Hf O O O O Hf O Hf O O O O O O O O O O O O O Hf O Hf Hf O Hf Hf O O O O Hf Hf O O O Hf O O Hf O Hf Hf Hf O O O Hf O O O O Hf O O O Ca Ca O O O Ca Ca", "tags": "11101010011010101100010010001110100001111110111101101010100001010011101011112111111121212122222122121222122212212221111121112221112222112212212111111111", "positions_angstrom": [[1.934, 8.375, 9.111], [5.783, 9.564, 9.915], [0.42, 9.616, 11.719], [6.634, 8.382, 7.281], [2.179, 2.456, 13.032], [3.826, 2.789, 8.596], [6.745, 1.38, 12.878], [9.465, 2.589, 8.049], [0.504, 2.255, 7.585], [6.11, 9.393, 13.474], [0.828, 6.093, 10.024], [0.215, 10.23, 7.543], [6.085, 8.434, 11.029], [9.564, 5.928, 5.862], [6.268, 0.501, 10.445], [0.152, 10.073, 5.907], [7.92, 4.898, 10.814], [6.53, 6.856, 13.004], [8.408, 1.641, 5.612], [4.251, 2.934, 7.057], [5.741, 6.997, 7.283], [3.334, 0.197, 14.221], [5.97, 5.375, 7.204], [7.142, 5.053, 6.14], [5.308, 5.499, 11.042], [5.689, 0.572, 5.874], [8.088, 7.968, 6.738], [10.138, 7.206, 8.172], [8.756, 4.41, 12.131], [2.375, 4.957, 11.821], [6.426, 4.568, 10.256], [8.391, 1.663, 7.247], [10.099, 2.152, 10.983], [6.766, 9.087, 8.723], [2.854, 0.858, 5.92], [1.548, 0.157, 5.248], [4.211, 0.313, 5.204], [1.704, 0.555, 9.68], [0.534, 7.582, 9.46], [7.065, 8.53, 15.684], [6.061, 3.059, 10.788], [9.099, 2.827, 12.036], [0.74, 3.335, 10.623], [4.683, 4.481, 6.757], [6.841, 0.289, 14.074], [2.568, 9.627, 9.941], [8.394, 0.205, 14.558], [9.316, 2.066, 9.565], [3.076, 2.492, 5.995], [5.092, 5.982, 12.59], [10.215, 5.166, 12.2], [6.43, 4.784, 8.64], [8.411, 8.601, 12.622], [9.149, 4.119, 7.653], [6.888, 8.348, 12.397], [2.651, 0.53, 7.53], [4.165, 9.637, 9.701], [9.586, 7.378, 6.639], [9.504, 0.503, 5.214], [8.792, 3.213, 5.213], [6.974, 1.133, 5.024], [10.41, 0.658, 11.525], [6.045, 9.573, 6.368], [3.447, 1.618, 13.433], [5.433, 1.809, 6.911], [8.686, 4.574, 6.159], [4.221, 2.443, 17.182], [5.895, 1.63, 11.528], [0.952, 4.95, 11.145], [1.196, 0.878, 8.164], [4.325, 1.499, 11.98], [10.424, 8.464, 5.741], [7.111, 3.303, 15.779], [4.401, 2.34, 14.563], [1.479, 2.61, 18.133], [10.232, 3.612, 17.556], [10.241, 1.273, 19.978], [2.94, 4.075, 17.693], [5.053, 10.089, 17.57], [8.526, 2.525, 18.203], [5.119, 3.976, 15.556], [6.694, 5.748, 17.995], [0.455, 6.774, 16.451], [6.878, 9.108, 17.643], [6.741, 5.052, 21.366], [9.155, 6.876, 15.148], [4.993, 9.004, 21.731], [3.173, 4.471, 15.769], [4.993, 7.636, 20.26], [1.584, 6.723, 14.982], [3.237, 3.801, 19.781], [6.741, 6.519, 19.972], [10.245, 3.801, 19.784], [10.241, 5.05, 21.369], [3.239, 1.272, 19.975], [8.114, 1.604, 16.453], [4.988, 3.754, 21.731], [1.494, 9.0, 21.732], [1.214, 5.173, 17.68], [10.24, 6.52, 19.976], [4.981, 4.761, 17.673], [1.493, 3.754, 21.743], [1.49, 0.943, 21.793], [8.491, 0.947, 21.792], [8.309, 10.416, 17.521], [8.488, 6.198, 21.79], [6.748, 3.799, 19.783], [4.992, 0.945, 21.785], [5.224, 7.534, 18.152], [4.992, 2.386, 20.26], [6.749, 9.049, 19.777], [9.257, 8.81, 14.567], [1.49, 7.635, 20.258], [1.49, 6.197, 21.79], [8.492, 7.637, 20.258], [8.369, 5.044, 15.342], [3.986, 8.228, 15.725], [0.312, 9.153, 13.258], [6.178, 0.691, 15.487], [8.479, 5.012, 17.462], [10.241, 10.297, 21.364], [4.15, 0.783, 16.152], [1.639, 7.788, 18.016], [5.054, 4.812, 13.68], [3.243, 6.521, 19.976], [6.744, 10.3, 21.362], [10.243, 9.05, 19.776], [10.002, 1.979, 16.262], [5.578, 7.528, 14.89], [8.015, 7.5, 18.15], [1.49, 2.388, 20.267], [8.493, 2.39, 20.265], [3.24, 10.297, 21.362], [8.496, 3.755, 21.742], [2.536, 10.344, 16.966], [0.011, 8.84, 16.079], [3.24, 5.049, 21.367], [6.745, 1.271, 19.973], [6.37, 5.903, 15.852], [4.993, 6.197, 21.793], [8.495, 9.004, 21.734], [3.403, 8.691, 17.624], [3.24, 9.049, 19.776], [10.29, 4.586, 15.664], [4.151, 7.177, 13.136], [2.471, 8.538, 13.914], [0.271, 10.423, 17.643], [10.342, 8.582, 10.571], [7.967, 4.635, 13.467], [2.094, 9.474, 11.512], [3.119, 3.013, 10.626], [1.719, 4.549, 14.067]]}, "run_times": ["melt and quench of 2 cells with the learned potential PET-MAD, 64 runs (152 atoms): 1,801 to 5,402 s each on 4 vCPUs (AMD EPYC, Intel Xeon).", "r²SCAN relaxation, 128 runs (152 atoms): 85 to 883 s each on 16 vCPUs (AMD EPYC, Intel Xeon).", "HSE06 single point, 4 runs (152 atoms): 352 to 643 s each on 16 vCPUs (AMD EPYC, Intel Xeon)."]}